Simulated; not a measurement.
{"material": "amorphous SiO₂/largely crystalline HfO₂ with an oxide layer of 50% Sm and 50% Sr", "family": "dipole layers between amorphous silica and largely crystalline hafnia", "design": {"dopant": "Sm", "codopant": "Sr", "share": 50}, "added_cations_1e14_per_cm2": {"Sm": 3.63, "Sr": 3.63}, "method": "Learned potentials made this structure. NEP89 quenched the two films, and PET-MAD relaxed them, and then, with every mass set to 25 u, melted the middle of the stack at 5000 K, held it at 3200 K for 4.5 ps, cooled it to 1400 K in 9 ps and then to 100 K, and relaxed it. r²SCAN in our DFT code at 500 eV (PAW, Γ point, dipole correction) then relaxed it for up to 12 steps, towards 0.12 eV/Å. Atoms tagged 0 stayed where the potentials put them, and those tagged 2 moved as one body. The undoped stacks' and crystalline oxides' values were calculated beforehand in our DFT code, with the same PAW files. A threshold shift is the vacuum step of a blank, which is the same stack with a layer of HfO₂, less this stack's. The learned potential is poor for open 4f shells, so it melted Y in place of Sm, and only the DFT relaxation tells the two apart. There Sm is trivalent, with its 4f electrons held in the core, so their levels are left out of the gap.", "check_against_measurements": "This method missed its check: for six elements, differences between mean shifts were 0.32 V off, where 0.25 was allowed and predicting no change gives 0.44. That supports a large change's direction, and not its size. The other quantities are unchecked. No measured shift was compared for Sm. Measured with Sr alone, in other stacks: the most negative of five caps of unknown dose (Kirsch et al., Applied Physics Letters, 2008), whose shifts were 0.25 to 0.6 V in size (Sivasubramani et al., VLSI Symposium 2007).", "limits": "There is no silicon channel, gate metal or fixed charge, and the layer was put at the interface by hand. The potentials have no explicit long-range electrostatics. PET-MAD's energies favour large dipoles more than r²SCAN's do, so it probably exaggerates differences between layers. The slab's free faces can set its gap. The melt's height is fixed by an assumed volume for each oxide, which the added thickness mostly repeats.", "note": "This is one small glass. Its step scatters from glass to glass by 0.6 to 1.2 V, depending on the layer, so only the mean of many is a prediction. A state's shares are as our DFT code divides it among the atoms, and another division would give other shares.", "caution": "Some of these results are doubtful; see the notes after them.", "zero_of_the_shifts": "The blank only adds HfO₂ to HfO₂, which should shift nothing, yet its vacuum step lies 0.26 ± 0.05 V from that of the stack with no layer, for an unknown cause. So the zero of these shifts is unsure by about that much, and those from the blank were mostly more negative than the measured ones.", "threshold_shift_of_all_cells_V": {"mean": -0.923, "standard_error": 0.067, "cells": 128, "mean_from_the_stack_with_no_layer": -0.659}, "r2SCAN": {"vacuum_step_hafnia_less_silica_eV": 0.017, "slab_gap_eV": 4.022, "highest_filled_state_shares": {"O": 0.95, "Si": 0.0, "Hf": 0.04, "Sm": 0.01, "Sr": 0.0}, "lowest_empty_state_shares": {"O": 0.68, "Si": 0.19, "Hf": 0.03, "Sm": 0.04, "Sr": 0.07}, "threshold_shift_V": -1.643, "largest_force_left_eV_per_angstrom": 0.086, "dopants": {"Sm": {"effective_coordination_number": 5.16, "oxygen_bond_angstrom": 2.295, "share_of_its_oxygens_on_Si": 0.71, "share_of_its_oxygens_on_Hf": 0.38}, "Sr": {"effective_coordination_number": 5.02, "oxygen_bond_angstrom": 2.514, "share_of_its_oxygens_on_Si": 0.61, "share_of_its_oxygens_on_Hf": 0.56}}, "Si_O_Si_bridges": 38, "oxygens_on_one_Si": 20, "O_O_bonds": 0}, "structure_from_the_learned_potentials": {"cell_angstrom": [10.5, 10.5, 29.0], "elements": "O O O Si O Si Si Si O O O O O O Si O Si Si O O O O O O Si O Si O O Si Si Si O Si O O O Si Si O O O O O O O O Si O O O Si O Si O O O O O O Si O Si O Si O Si O Si O Si O O O O O O O Hf O O O O O O Hf Hf Hf O Hf O Hf O O Hf O O O O O O O O O O Hf O O Hf O O O O Hf O Hf Hf O O O O Hf O Hf O O Hf O O O Hf Hf O O Hf Hf Hf Hf O Hf Hf O O Hf Sm O O Sr O O O O Sm Sm O Sr Sr O Sm O Sr O", "tags": "101000111111111001111000110001010101111100111011101011100000001001110000112112112122122211111222121211211222112211112222212112211111212222212221111111111111111111", "positions_angstrom": [[6.509, 7.547, 11.133], [4.009, 0.845, 5.672], [0.49, 0.692, 11.528], [4.506, 9.771, 5.787], [3.148, 3.468, 6.14], [2.521, 4.906, 6.736], [3.162, 5.162, 9.683], [9.411, 2.922, 9.112], [4.563, 1.238, 12.844], [9.444, 5.826, 10.4], [5.778, 3.47, 12.688], [3.18, 10.078, 16.263], [1.637, 5.571, 9.934], [4.573, 9.036, 14.06], [5.849, 1.879, 12.1], [4.399, 2.02, 8.032], [7.486, 9.611, 5.978], [4.054, 2.197, 9.677], [1.236, 3.532, 15.019], [2.728, 1.379, 10.311], [7.765, 9.319, 12.172], [7.993, 0.663, 5.837], [10.472, 0.589, 6.222], [8.596, 8.468, 5.564], [7.351, 8.941, 10.68], [6.791, 5.285, 10.018], [9.773, 7.464, 6.12], [3.448, 8.718, 5.076], [9.188, 4.302, 8.25], [0.595, 2.015, 14.891], [3.411, 1.947, 6.735], [8.191, 4.855, 10.729], [0.634, 7.739, 5.231], [1.247, 2.009, 10.927], [2.069, 1.305, 7.393], [10.195, 9.198, 14.245], [0.71, 6.107, 12.293], [3.718, 8.773, 15.407], [0.474, 6.361, 10.758], [8.493, 3.287, 10.401], [2.666, 6.396, 6.028], [0.243, 10.16, 8.617], [8.672, 8.817, 9.748], [3.604, 3.691, 10.127], [1.463, 3.116, 12.086], [9.349, 5.873, 6.047], [6.172, 9.687, 9.799], [9.622, 7.769, 14.973], [0.542, 7.913, 10.183], [8.902, 1.745, 8.116], [5.417, 1.894, 10.486], [9.834, 4.478, 6.761], [4.242, 6.143, 10.431], [6.705, 4.642, 13.363], [0.407, 2.616, 9.636], [1.863, 9.152, 6.916], [10.144, 7.732, 7.697], [6.03, 9.548, 5.206], [9.42, 3.087, 5.956], [0.948, 4.583, 6.91], [9.185, 1.55, 6.515], [3.348, 5.159, 8.093], [5.764, 6.539, 10.071], [7.209, 9.273, 7.541], [2.166, 7.961, 5.802], [7.327, 1.364, 12.359], [10.145, 8.678, 9.048], [8.072, 4.861, 12.381], [1.078, 0.036, 7.277], [4.611, 9.432, 7.385], [5.838, 8.989, 8.339], [5.655, 7.423, 8.728], [8.507, 3.485, 17.382], [5.681, 4.407, 20.26], [1.605, 4.405, 23.872], [0.082, 1.098, 16.163], [8.245, 7.917, 20.032], [4.044, 0.896, 23.922], [1.095, 9.769, 15.89], [5.789, 9.399, 18.295], [1.64, 2.658, 21.915], [0.483, 0.867, 20.246], [1.604, 0.905, 23.868], [6.857, 7.9, 23.872], [2.992, 0.812, 19.694], [5.482, 4.399, 22.398], [0.234, 4.402, 22.396], [8.15, 6.148, 23.496], [2.988, 4.403, 20.098], [6.992, 2.655, 19.864], [3.17, 2.85, 18.112], [1.924, 6.141, 19.782], [6.024, 5.942, 18.127], [4.047, 4.398, 23.922], [5.481, 0.897, 22.4], [9.295, 0.901, 23.924], [6.054, 2.985, 18.094], [1.642, 9.65, 21.914], [0.643, 6.072, 18.195], [9.298, 4.4, 23.922], [1.668, 0.889, 14.334], [4.453, 7.726, 16.37], [9.613, 2.653, 22.106], [5.812, 5.956, 13.379], [0.502, 7.906, 20.171], [8.148, 9.648, 23.498], [9.618, 9.653, 22.108], [4.365, 2.648, 22.109], [9.716, 7.91, 18.516], [0.481, 4.553, 20.307], [6.892, 6.15, 21.913], [9.616, 6.15, 22.103], [8.596, 6.212, 18.177], [4.389, 4.327, 18.52], [3.054, 8.132, 19.502], [9.766, 4.499, 18.605], [8.147, 2.65, 23.499], [4.367, 9.647, 22.106], [6.893, 9.644, 21.915], [6.856, 4.402, 23.869], [1.606, 7.899, 23.866], [7.169, 9.743, 19.709], [1.643, 6.147, 21.91], [6.806, 4.457, 16.72], [3.323, 6.035, 18.198], [4.367, 6.148, 22.106], [0.231, 0.904, 22.399], [5.799, 0.945, 20.257], [9.807, 2.251, 13.924], [8.272, 4.336, 19.991], [1.847, 9.753, 19.836], [1.939, 2.629, 19.744], [9.298, 7.898, 23.919], [8.203, 1.105, 19.656], [0.234, 7.899, 22.394], [5.485, 7.897, 22.399], [2.898, 6.147, 23.494], [2.897, 2.649, 23.497], [4.047, 7.897, 23.923], [7.21, 6.155, 19.842], [2.898, 9.646, 23.496], [6.89, 2.648, 21.916], [6.854, 0.899, 23.869], [4.721, 7.668, 18.407], [6.42, 7.983, 13.534], [10.285, 8.148, 16.458], [10.23, 6.271, 14.744], [2.774, 10.169, 12.542], [0.486, 2.87, 18.378], [2.223, 8.23, 14.964], [5.707, 7.642, 20.231], [0.902, 9.741, 18.016], [9.236, 0.418, 12.826], [9.839, 0.995, 18.268], [8.638, 9.579, 18.221], [4.553, 0.936, 17.846], [1.912, 5.985, 16.103], [7.361, 4.304, 14.797], [10.294, 4.501, 13.435], [4.862, 4.33, 16.344], [3.428, 3.138, 13.746], [8.023, 7.773, 14.866]]}, "structure_after_r2SCAN": {"cell_angstrom": [10.5, 10.5, 29.0], "elements": "O O O Si O Si Si Si O O O O O O Si O Si Si O O O O O O Si O Si O O Si Si Si O Si O O O Si Si O O O O O O O O Si O O O Si O Si O O O O O O Si O Si O Si O Si O Si O Si O O O O O O O Hf O O O O O O Hf Hf Hf O Hf O Hf O O Hf O O O O O O O O O O Hf O O Hf O O O O Hf O Hf Hf O O O O Hf O Hf O O Hf O O O Hf Hf O O Hf Hf Hf Hf O Hf Hf O O Hf Sm O O Sr O O O O Sm Sm O Sr Sr O Sm O Sr O", "tags": "101000111111111001111000110001010101111100111011101011100000001001110000112112112122122211111222121211211222112211112222212112211111212222212221111111111111111111", "positions_angstrom": [[6.514, 7.546, 11.122], [4.009, 0.845, 5.672], [0.499, 0.772, 11.486], [4.506, 9.771, 5.787], [3.148, 3.468, 6.14], [2.521, 4.906, 6.736], [3.179, 5.172, 9.684], [9.408, 2.929, 9.114], [4.431, 1.357, 12.832], [9.523, 5.752, 10.554], [5.677, 3.557, 12.671], [3.06, 10.237, 16.342], [1.655, 5.589, 9.916], [4.355, 9.243, 14.058], [5.748, 1.956, 12.126], [4.399, 2.02, 8.032], [7.486, 9.611, 5.978], [4.059, 2.212, 9.673], [1.189, 3.694, 15.002], [2.717, 1.417, 10.263], [7.693, 9.384, 12.152], [7.993, 0.663, 5.837], [10.472, 0.589, 6.222], [8.596, 8.468, 5.564], [7.331, 8.947, 10.676], [6.841, 5.305, 9.961], [9.773, 7.464, 6.12], [3.448, 8.718, 5.076], [9.188, 4.302, 8.25], [0.546, 2.184, 14.846], [3.411, 1.947, 6.735], [8.185, 4.846, 10.756], [0.634, 7.739, 5.231], [1.263, 2.08, 10.891], [2.069, 1.305, 7.393], [10.136, 9.331, 14.25], [0.907, 6.284, 12.309], [3.591, 8.949, 15.455], [0.546, 6.401, 10.783], [8.497, 3.28, 10.415], [2.666, 6.396, 6.028], [0.243, 10.16, 8.617], [8.657, 8.811, 9.743], [3.632, 3.71, 10.117], [1.485, 3.208, 12.016], [9.349, 5.873, 6.047], [6.151, 9.692, 9.789], [9.536, 7.948, 15.009], [0.536, 7.922, 10.152], [8.902, 1.745, 8.116], [5.413, 1.909, 10.49], [9.834, 4.478, 6.761], [4.263, 6.149, 10.429], [6.587, 4.721, 13.37], [0.419, 2.661, 9.588], [1.863, 9.152, 6.916], [10.144, 7.732, 7.697], [6.03, 9.548, 5.206], [9.42, 3.087, 5.956], [0.948, 4.583, 6.91], [9.185, 1.55, 6.515], [3.348, 5.159, 8.093], [5.787, 6.535, 10.065], [7.209, 9.273, 7.541], [2.166, 7.961, 5.802], [7.204, 1.441, 12.459], [10.129, 8.685, 9.042], [7.957, 4.901, 12.384], [1.078, 0.036, 7.277], [4.611, 9.432, 7.385], [5.838, 8.989, 8.339], [5.655, 7.423, 8.728], [8.332, 3.673, 17.465], [5.502, 4.683, 20.272], [1.416, 4.698, 23.878], [-0.028, 1.289, 16.091], [8.068, 8.191, 20.058], [3.854, 1.189, 23.928], [0.981, 9.951, 15.957], [5.612, 9.682, 18.304], [1.451, 2.951, 21.921], [0.304, 1.184, 20.236], [1.414, 1.198, 23.874], [6.667, 8.192, 23.879], [2.799, 1.094, 19.692], [5.292, 4.692, 22.405], [0.044, 4.694, 22.402], [7.96, 6.441, 23.502], [2.807, 4.702, 20.109], [6.814, 2.922, 19.888], [3.009, 3.138, 18.134], [1.745, 6.445, 19.788], [5.864, 6.177, 18.123], [3.857, 4.691, 23.929], [5.292, 1.19, 22.406], [9.105, 1.194, 23.93], [5.856, 3.243, 18.105], [1.453, 9.942, 21.92], [0.492, 6.343, 18.192], [9.108, 4.693, 23.928], [1.635, 1.067, 14.335], [4.463, 7.939, 16.337], [9.423, 2.946, 22.112], [5.699, 6.038, 13.351], [0.328, 8.193, 20.182], [7.958, 9.941, 23.504], [9.428, 9.946, 22.115], [4.175, 2.941, 22.115], [9.529, 8.197, 18.543], [0.293, 4.852, 20.313], [6.702, 6.443, 21.919], [9.426, 6.443, 22.109], [8.434, 6.49, 18.208], [4.212, 4.612, 18.566], [2.877, 8.441, 19.475], [9.596, 4.79, 18.633], [7.957, 2.943, 23.505], [4.177, 9.94, 22.112], [6.703, 9.937, 21.921], [6.667, 4.695, 23.875], [1.416, 8.192, 23.872], [6.98, 10.012, 19.729], [1.453, 6.44, 21.916], [6.606, 4.653, 16.739], [3.172, 6.326, 18.206], [4.177, 6.44, 22.112], [0.041, 1.196, 22.405], [5.591, 1.241, 20.253], [9.781, 2.438, 13.857], [8.092, 4.607, 20.012], [1.651, 10.045, 19.852], [1.759, 2.914, 19.758], [9.108, 8.191, 23.925], [8.007, 1.358, 19.736], [0.044, 8.192, 22.4], [5.295, 8.19, 22.405], [2.708, 6.44, 23.501], [2.707, 2.942, 23.503], [3.857, 8.19, 23.929], [7.039, 6.42, 19.857], [2.708, 9.939, 23.503], [6.7, 2.941, 21.922], [6.664, 1.191, 23.875], [4.563, 7.952, 18.412], [6.251, 8.134, 13.597], [10.12, 8.38, 16.493], [10.155, 6.463, 14.767], [2.666, 10.262, 12.558], [0.366, 3.213, 18.349], [2.099, 8.355, 15.096], [5.525, 7.908, 20.214], [0.709, 10.004, 18.027], [9.204, 0.513, 12.83], [9.604, 1.339, 18.216], [8.427, 9.836, 18.229], [4.375, 1.209, 17.882], [1.844, 6.078, 16.137], [7.216, 4.402, 14.816], [10.236, 4.703, 13.392], [4.683, 4.57, 16.307], [3.372, 3.274, 13.78], [7.94, 7.933, 14.897]]}, "notes_on_the_results": {"known_limit": "Where our DFT code holds a lanthanide's 4f shell in the core, it uses pslibrary's PAW files with an added f projector. That projector was set by agreement with VASP, so a repeat in VASP isn't wholly independent. "}, "run_times": ["melt and quench of 2 cells with the learned potential PET-MAD, 64 runs (162 atoms): 2,085 to 5,682 s each on 4 vCPUs (AMD EPYC, Intel Xeon).", "r²SCAN relaxation in our DFT code, 128 runs (162 atoms): 158 to 825 s each on 16 vCPUs (AMD EPYC, Intel Xeon).", "HSE06 single point in our DFT code, 4 runs (162 atoms): 717 to 1,024 s each on 16 vCPUs (Intel Xeon)."]}